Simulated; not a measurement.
{"formula": "AlCl3", "space_group": "C2/m", "property": "relaxed structure and ground state", "method": {"name": "vdW-DF-cx", "program": "VASP 6.6.1", "in_general": "The crystal is relaxed with density functional theory in VASP, a plane-wave PAW code, using vdW-DF-cx, a nonlocal van der Waals functional, with spin. DFT starts from a learned potential's guess (PET-MAD or PET-OMat) where that lies near the starting structure, and from the starting structure too where the guess goes far. A few collinear magnetic orders are tried wherever a moment survives, and the relaxation keeps the starting symmetry unless such an order lowers it. All this is at 0 K, for perfectly ordered crystals, without zero-point energy, spin–orbit coupling or a Hubbard U. VASP gives the energies, forces and stresses, and our own optimiser moves the atoms and the cell, with the stress corrected for the finite cutoff."}, "values": {"volume_Å3_per_atom": 22.56, "density_g_per_cm3": 2.45, "formation_energy_eV_per_atom": -1.718, "band_gap_eV": 5.2, "least_direct_gap_eV": 5.28, "magnetic_order": "none"}, "structure": {"cell": {"a": 5.937, "b": 10.279, "c": 6.222, "beta": 108.09}, "sites": [["Al", "4g", 0, 0.1666, 0], ["Cl", "4i", 0.2161, 0, 0.2262], ["Cl", "8j", 0.2488, 0.1781, 0.7754]], "relaxed_in": "vdW-DF-cx", "starting_structure": "a measured one from the Crystallography Open Database", "before_relaxation": {"space_group": "C2/m", "cell": {"a": 5.914, "b": 10.234, "c": 6.148, "beta": 108.25}, "sites": [["Al", "4g", 0, 0.1662, 0], ["Cl", "4i", 0.2147, 0, 0.2263], ["Cl", "8j", 0.2482, 0.1787, 0.7752]]}}, "measured": ["Measured at an unlisted temperature: a = 5.914 Å, b = 10.234 Å, c = 6.148 Å and β = 108.25° (Zhurnal Neorganicheskoi Khimii 37, 266, 1992; COD 1535669). The relaxed volume is 2.1% larger. In the measured cell, the relaxed fractional coordinates put every atom within 0.01 Å of its measured place."], "notes_on_the_results": {"notes": ["Relaxed AlCl₃: space group C2/m, 8 atoms in the primitive cell, 22.56 Å³ per atom, 2.45 g/cm³", "Neighbours: Al has 6 Cl at 2.33 Å [AlCl₆ octahedron, angles 85 to 94°]. Cl1 has 2 Al at 2.33 Å (94° apart). Cl2 has 2 Al at 2.33 Å (95° apart). The shortest Al–Al distance is 3.42 Å.", "The strongest bonds, judged by their lengths, form layers, and the shortest contact between those is Cl–Cl at 3.74 Å.", "Formation energy: −1.718 eV per atom, from fcc Al (space group Fm-3m) and Cl₂ molecules.", "Magnetism: no moments survive from a start with parallel spins.", "Band gap (vdW-DF-cx): 5.20 eV, indirect, from the zone-boundary point k = (0, 1, 0) to the zone-boundary point k = (0.5, 0.5, −0.5). The least direct gap is 5.28 eV, at the zone-boundary point k = (0, 1, 0). Here k is in the reciprocal axes of the conventional cell."]}, "run_times": {"this_calculation": ["VASP, vdW-DF-cx single point (8 atoms, 3×3×3 k-mesh, spin-polarised, light settings): 21 s on 16 vCPUs (AMD EPYC).", "The learned potential PET-OMat, finite-difference Hessian to precondition DFT's relaxation, 2 runs (8 atoms): 7 to 8 s each on 4 vCPUs (AMD EPYC).", "VASP, vdW-DF-cx relaxation, 2 runs (8 atoms, 3 steps): 1.7 min (3×3×3 k-mesh) and 2.6 min (5×5×5 k-mesh) on 16 vCPUs.", "VASP, vdW-DF-cx single point with band energies (8 atoms, 60 k-points, bands at 143 k-points): 68 s on 16 vCPUs (AMD EPYC).", "Together these used 93 vCPU-minutes."]}}